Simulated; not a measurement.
{"formula": "Al2CrF9", "space_group": "P-3m1", "property": "effective masses", "method": {"name": "r²SCAN+U without spin–orbit coupling or phonons, as the bare bands' conductivity masses, averaged over each edge's carriers at 300 K", "program": "The DFT code and BoltzTraP2 26.3.1"}, "notes": ["A carrier's mass is the harmonic mean over directions.", "The distance to the next band is the least at one k-point, among the states within 0.1 eV of the edge.", "The masses are averaged over magnetic domains.", "The moments are held in their order, which a real crystal may have lost at 300 K. Another order, even of nearly the same energy, can halve or double a heavy mass.", "Values are capped at 50 mₑ. A heavier mass is only rough, and the interpolation's noise can make it far too light.", "These masses can depend strongly on the U, and with the same U two codes differed by a quarter in one of our tests. Real carriers in such a crystal may hop as small polarons, which are left out.", "The remaining notes are on the crystal's structure and ground state.", "In our tests on five chlorides and bromides, the gap in r²SCAN with a U was up to 1.5 eV too narrow. We have tested no fluoride, whose gap may be several eV too narrow.", "r²SCAN+U can choose the wrong magnetic order, or give one to a crystal that really has none."], "caution": "Some of these results are doubtful; see the notes after them.", "values": {"electron_mass_mₑ": 5.7, "electron_masses_by_direction_mₑ": {"in the ab plane": 4.5, "along c": 13}, "electron_density_of_states_mass_mₑ": 5.9, "effective_density_of_conduction_states_at_300_K_per_cm3": 3.6e+20, "distance_to_the_next_conduction_band_of_its_spin_eV": 0.07, "hole_mass_mₑ": 10, "hole_masses_by_direction_mₑ": {"in the ab plane": 6.7, "along c": "over 50"}, "hole_density_of_states_mass_mₑ": 15, "effective_density_of_valence_states_at_300_K_per_cm3": 1.5e+21, "distance_to_the_next_valence_band_of_its_spin_eV": 0.01}, "structure": {"cell": {"a": 5.18, "c": 6.367}, "sites": [["Al", "2d", "1/3", "2/3", 0.3407], ["Cr", "1a", 0, 0, 0], ["F", "3f", 0.5, 0, 0.5], ["F", "6i", 0.1711, 0.8289, 0.1753]], "relaxed_in": "r²SCAN+U (U = 1 eV on Cr)", "starting_structure": "a calculated one, made by putting other elements into a structure from the Materials Project or the Crystallography Open Database and relaxing it with the learned potential PET-OMat"}, "ground_state": {"method": "r²SCAN+U", "program": "dft", "energy_above_hull_meV_per_atom": 25, "magnetic_order": "antiferromagnetic"}, "notes_on_the_results": {"notes": ["Holes: 6.68 mₑ in the ab plane and over 650 along c, with a harmonic mean of 9.96. Their density-of-states mass, with all bands and valleys, is 15.1 mₑ. At the edge's own wavevector, the next band of its spin lies 0.09 eV lower. Among the states within 0.1 eV of the edge, that vertical distance falls to about 0.01 eV.", "The magnetic cell is twice as large as the crystal's primitive cell. That folds the bands, so the next band can be the same one, brought from another wavevector."], "on_the_method": {"known_error": "We have no test on magnets or on bands as narrow as its electrons' and holes', whose masses depend strongly on the functional and the U, and whose real carriers often hop as small polarons."}}, "run_times": {"this_property": ["r²SCAN+U single point with band energies, 6 runs (24 atoms, 144 k-points, spin-polarised): from 19 s (bands at 1 k-point) to 53 s (bands at 320 k-points) on 16 vCPUs (AMD EPYC), summing to 3.5 min.", "BoltzTraP2, band interpolation and Boltzmann transport (24 atoms, 10 bands, 346 irreducible k-points): 6 s on 4 vCPUs (AMD EPYC).", "Together these used 57 vCPU-minutes."]}}